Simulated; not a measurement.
{"formula": "TaB2", "space_group": "P6/mmm", "property": "thermal expansion", "method": {"name": "the quasi-harmonic approximation to first order (Grüneisen's relation), by finite displacements in r²SCAN", "program": "The DFT code for the forces and stresses, with our own scripts for the phonons and their sums", "known_error": "In our test of r²SCAN on 24 metals, mostly elements, the mean coefficient near 300 K was typically 10% from the measured one, and nine in ten were within 27%, while along an axis r²SCAN and PBEsol differed by up to 7 × 10⁻⁶/K in seven metals, and by 17 in a layered one."}, "notes": ["The phonons are frozen waves at 6 special wavevectors, in supercells of up to 12 atoms, with the crystal pulled and pushed by up to 0.8%.", "The modes and the stiffness are kept as at 0 K, so above 300 K a real crystal's coefficient usually rises further than these do.", "The full quasi-harmonic approximation, which lets the crystal soften as it swells, is no surer than the first order. Here the full approximation takes each frequency as a straight line in the strain. In our test on seven cubic crystals, a fifth to a third of its rise over the first-order value came from that simplification.", "In our test, a finer set of wavevectors typically moved the Grüneisen parameter of a group of modes by under 0.1, but by up to 0.4, and its mean frequency by up to 6%.", "The listed modes are at the volume of 0 K, and their Grüneisen parameters are for pressure from all sides. A single mode's is less sure than a group's, above all at a low frequency.", "In a metal the axes are much less sure than their mean.", "Left out are defects, melting and other changes of phase, and any anharmonicity beyond the modes' shift with strain.", "A mean coefficient is over the directions, and at one temperature unless a range is named. The bulk moduli are Reuss's bound. Those at 0 and 300 K are the static lattice's at those temperatures' volumes, so they have only the softening that comes from swelling. The modes are grouped by frequency, and their Grüneisen parameters are weighted by heat capacity. Those, the thermal pressures and any compliances are at the volume of 0 K with zero-point motion, and the mean coefficient is the thermal pressure over three times the modulus there.", "Wavevectors q are in the reciprocal axes of the conventional cell.", "The values leave out spin–orbit coupling."], "structure": {"cell": {"a": 3.09, "c": 3.306}, "sites": [["Ta", "1a", 0, 0, 0], ["B", "2d", "1/3", "2/3", 0.5]], "relaxed_in": "r²SCAN", "starting_structure": "a measured one from the Crystallography Open Database"}, "values": {"mean_linear_expansion_at_300_K_1e-6_per_K": 7.1, "expansion_by_axis_at_300_K_1e-6_per_K": {"a": 3.9, "b": 3.9, "c": 13.5}, "thermal_pressure_by_axis_at_300_K_MPa_per_K": {"a": 5.7, "b": 5.7, "c": 7.7}, "compliances_at_0_K_per_TPa": {"S11 + S12": 1.77, "S13": -0.8, "S33": 2.93}, "mean_linear_expansion_by_temperature_1e-6_per_K": {"100 K": 3.7, "200 K": 5.7, "300 K": 7.1, "400 K": 8.0, "500 K": 8.5, "700 K": 9.1, "1000 K": 9.4, "1300 K": 9.6}, "mean_linear_expansion_from_300_to_1000_K_1e-6_per_K": 8.8, "fully_quasi_harmonic_expansion_at_300_K_1e-6_per_K": 7.5, "electrons_part_of_expansion_1e-6_per_K": 0.1, "mean_gruneisen_parameter_at_300_K": 2.14, "mean_frequency_by_third_of_the_modes_cm-1": {"lowest": 134, "middle": 511, "highest": 715}, "gruneisen_parameter_by_third_of_the_modes": {"lowest": 2.9, "middle": 1.5, "highest": 1.4}, "part_of_mean_expansion_by_third_of_the_modes_1e-6_per_K": {"lowest": 4.5, "middle": 1.6, "highest": 1.0}, "thermal_pressure_at_300_K_MPa_per_K": 6.5, "zero_point_swelling_percent_of_volume": 0.76, "volume_at_300_K_Å3_per_atom": 9.22, "density_at_300_K_g_per_cm3": 12.16, "static_bulk_modulus_GPa": 314, "bulk_modulus_at_0_K_GPa": 306, "bulk_modulus_at_300_K_GPa": 302, "heat_capacity_at_constant_pressure_at_300_K_J_per_K_mol_atoms": 17.1, "specific_heat_at_300_K_J_per_g_K": 0.253, "electrons_part_of_heat_capacity_J_per_K_mol_atoms": 0.2, "calculated_wavevectors": [{"at": "q = (1/4, 0, 0)", "percent_of_zone": 12.5, "modes_as_cm-1_and_gruneisen_parameter": [[103, 2.6], [113, 1.7], [154, 1.9], [451, 1.56], [488, 1.82], [509, 1.64], [539, 1.47], [769, 1.6], [771, 1.42]]}, {"at": "q = (1/4, 0, 1/4)", "percent_of_zone": 25.0, "modes_as_cm-1_and_gruneisen_parameter": [[113, 2.9], [121, 2.3], [153, 2.4], [452, 1.5], [497, 1.81], [524, 1.56], [559, 1.39], [759, 1.6], [786, 1.41]]}, {"at": "q = (1/4, 0, 1/2)", "percent_of_zone": 12.5, "modes_as_cm-1_and_gruneisen_parameter": [[75, 8.7], [126, 2.8], [153, 1.8], [456, 1.43], [524, 1.7], [530, 1.44], [562, 1.49], [773, 1.58], [798, 1.38]]}, {"at": "q = (1/4, 1/4, 0)", "percent_of_zone": 12.5, "modes_as_cm-1_and_gruneisen_parameter": [[127, 3.3], [154, 2.5], [155, 2.0], [489, 1.79], [494, 1.62], [541, 1.07], [663, 1.28], [738, 1.39], [793, 1.61]]}, {"at": "q = (1/4, 1/4, 1/4)", "percent_of_zone": 25.0, "modes_as_cm-1_and_gruneisen_parameter": [[136, 3.1], [147, 2.5], [156, 2.0], [515, 1.43], [524, 1.67], [574, 1.16], [641, 1.36], [745, 1.35], [780, 1.65]]}, {"at": "q = (1/4, 1/4, 1/2)", "percent_of_zone": 12.5, "modes_as_cm-1_and_gruneisen_parameter": [[89, 6.5], [153, 2.0], [165, 2.1], [546, 1.13], [559, 1.52], [586, 1.36], [612, 1.47], [754, 1.31], [761, 1.69]]}]}, "measured": ["Measured: bulk modulus 336.3 GPa (AlB2-type hexagonal, powder, equation of state from high-pressure X-ray diffraction).", "Measured: density 12.6 g/cm³ (AlB2 type, X-ray).", "Measured: density 12.58 g/cm³.", "Measured: heat capacity 48.12 J/(mol K) (AlB2 type).", "Measured: heat capacity 48.12 J/(mol K), or 16.04 J/(K·mol of atoms) (AlB2 type).", "Measured: heat capacity 48.1 J/(mol K) (hexagonal, 298 K).", "Measured: linear thermal expansion coefficient 8.2 10⁻⁶/K.", "Measured: linear thermal expansion coefficient 5.85 10⁻⁶/K (polycrystal, in the basal plane, 298 to 1023 K, high-temperature X-ray diffraction).", "Measured: linear thermal expansion coefficient 7.14 10⁻⁶/K (polycrystal, along c, 298 to 1023 K, high-temperature X-ray diffraction).", "Measured: linear thermal expansion coefficient 8.2 10⁻⁶/K (300 to 1300 K).", "Measured: linear thermal expansion coefficient 7.14 10⁻⁶/K (along c, 300 to 1000 K, X-ray diffraction).", "Measured: volume 8.98 Å³/atom (diffraction).", "Measured: volume 8.93 Å³/atom (diffraction)."], "ground_state": {"method": "r²SCAN", "program": "dft", "energy_above_hull_meV_per_atom": 65, "magnetic_order": "none"}, "notes_on_the_results": {"notes": ["The wavevectors were chosen by the learned potentials PET-OMAD and PET-MAD, which give 8.9 and 7.0 × 10⁻⁶/K for the mean coefficient, on structures that the potentials relaxed and DFT didn't. In our tests such a set typically missed a denser one's mean coefficient by 1%, and one time in ten by 4%, and an axis by three times as much.", "No mode at these wavevectors has a negative Grüneisen parameter.", "In DFT the crystal has no imaginary mode at the wavevectors that were calculated for these numbers, near the volume that zero-point motion gives it. The electrons are smeared by 0.25 eV, which can hide an instability that comes from states near the Fermi level. The crystal is stable throughout the zone in the learned potentials PET-OMAD, PET-MAD and PET-OMat, on structures that the potentials relaxed and DFT didn't.", "A separate calculation of its harmonic spectrum, by frozen waves, found no imaginary mode at its own wavevectors."]}, "run_times": {"this_property": ["The learned potential PET-OMAD, relaxation, and quasi-harmonic phonons in supercells (3-atom unit cell): 36 s on 4 vCPUs (Intel Xeon).", "The learned potential PET-MAD, relaxation, and quasi-harmonic phonons in supercells (3-atom unit cell): 49 s on 4 vCPUs (Intel Xeon).", "The learned potential PET-OMat, relaxation, and quasi-harmonic phonons in supercells (3-atom unit cell): 35 s on 4 vCPUs (Intel Xeon).", "r²SCAN single point, 34 runs: from 7 s (3 atoms, 6,137 k-points) to 21 s (12 atoms, 240 k-points) on 4 vCPUs (AMD EPYC), summing to 9.0 min.", "r²SCAN single point, 32 runs (12 atoms): from 6 s to 11 s (both of those: 252 k-points) on 16 vCPUs, summing to 4.3 min.", "Together these used 1.9 vCPU-hours."]}}